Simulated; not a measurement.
{"material": "amorphous Hf₀.₉Nd₀.₁O₁.₉₅ on 4H-SiC", "family": "amorphous insulators on GaN and silicon carbide", "design": {"channel": "4H-SiC", "host": "Hf", "guest": "Nd", "share": 0.1, "nitrogen": 0}, "what": "band alignment of amorphous Hf₀.₉Nd₀.₁O₁.₉₅ on 4H-SiC(0001)", "method": "The line-up is the mean of 10 stacks in r²SCAN, and the insulator's edges are the median of 6 vibrating cells in dielectric-dependent PBE0. All were quenched with the learned potential PET-MAD. The channel's edges are HSE06's, with spin–orbit coupling. The code is our DFT code, but for the channel's lattice and spin–orbit shift and the permittivity, which are VASP's. The interfaces are abrupt, with no interlayer. A stack has a gap if r²SCAN gives it over 0.3 eV at its one k-point. The others are averaged in, and the barriers are unsound if they are the majority. The optical permittivity is from r²SCAN in VASP.", "check_against_measurements": {"summary": "Barriers for holes were compared with 18 photoemission values from three groups, mostly of simple oxides on GaN. A change of insulator within one group's values was 0.63 eV off, against 1.03 eV for predicting no change, but among the metal oxides alone it was hardly better than predicting no change. Barriers for electrons failed the same check (1.6 eV off, no better than no change), and oxynitrides, the interface's own dipole and the other properties are unchecked.", "properties": {"barrier for holes": {"bar": "missed, with an error in a change of 0.63 eV, where 0.5 was allowed and predicting no change gives 1.03", "least_change_taken_as_resolved": "0.65 eV"}}, "failed": {"barrier for electrons": "an error in a change of 1.63 eV, against a bar of 0.50 and 1.60 for predicting no change"}}, "known_limit": "Against 12 measured cases on GaN and SiC, ten of this method's conduction edges were within about 0.8 eV, as often high as low. MgO's was about 3 eV too low, and that of an oxide of Al and Ti 1.5 eV too high. So a change in the barrier for electrons between insulators was no better than predicting none. Where our DFT code holds a lanthanide's 4f shell in the core, it uses pslibrary's PAW files with an added f projector. That projector was set by agreement with VASP, so a repeat in VASP isn't wholly independent.", "caveats": ["The learned potential treated Nd as La. DFT has Nd with its 4f shell in the core, so the edges leave out any 4f levels.", "By our own rule, a cell is partly crystallised if its cations' strongest Bragg peak is over half a perfect crystal's. Glassy ones have 0.15 to 0.4 of it, and some lie between.", "The hybrid's gaps of these glasses can miss those of real films by about 2 eV either way. Silica's is 9.9 eV against a measured 8.9 (Afanas'ev and Stesmans, 2000), and MgO's barriers on GaN are 2.3 eV for holes and 0.1 for electrons, against a measured 1.2 and 2.8 (Supardan and colleagues, 2019)."], "against_photoemission": "This very pair wasn't compared. In the check's HfO₂ on 4H-SiC, the insulator's conduction edge over the channel's valence edge is 0.23 eV above one group's measured value, and the barrier for holes is 0.57 eV above one group's measured value. This design may miss by another amount.", "percent_of_stacks_with_a_gap": 100.0, "channel_gap_ev": 3.137, "values": {"electron_barrier_ev": 0.844, "hole_barrier_ev": 2.142, "insulator_gap_ev": 6.124, "density_g_cm3": 8.697, "optical_permittivity": 4.081}, "standard_errors_of_sampling": {"electron_barrier_ev": 0.076, "hole_barrier_ev": 0.081, "insulator_gap_ev": 0.096, "density_g_cm3": 0.103, "optical_permittivity": 0.051}, "partly_crystallised_but_counted_with_the_rest": {"stacks": "1 of 10", "cells_of_the_glass": "0 of 6"}, "definitions": "The barrier for holes is the channel's valence edge less the insulator's, and that for electrons is the insulator's conduction edge less the channel's. By our own rule, the glass's valence edge passes over one filled level for every 20 anions, which in oxides usually puts it 0.2 to 0.7 eV under the highest, and with nitrogen can put it further. Its conduction edge passes over up to as many empty levels that are spread over fewer than ten atoms.", "run_times": ["r²SCAN and HSE06 on the channel's crystal in our DFT code (8 atoms): 8 s on 16 vCPUs (Intel Xeon).", "melt, quench and vibrations of the glass with PET-MAD, 6 runs (106 atoms): 1,720 to 1,969 s each on 4 vCPUs (AMD EPYC).", "r²SCAN relaxation of the glass in our DFT code, 6 runs (106 atoms): 198 to 349 s each on 16 vCPUs (AMD EPYC, Intel Xeon).", "levels of the glass in our DFT code, once with HSE06 and twice with dielectric-dependent PBE0, 6 runs (106 atoms): 651 to 879 s each on 16 vCPUs (AMD EPYC, Intel Xeon).", "melt and quench of the insulator on the channel with PET-MAD, 10 runs (286 atoms): 740 to 1,681 s each on 16 vCPUs (AMD EPYC, Intel Xeon).", "r²SCAN relaxation of the stack in our DFT code, 10 runs (382 atoms): 349 to 724 s each on 16 vCPUs (AMD EPYC, Intel Xeon)."]}